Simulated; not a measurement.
{"formula": "Zr2SnP", "space_group": "R3m", "property": "electric field gradients and quadrupole couplings", "method": {"name": "r²SCAN", "program": "dft", "known_error": "In our tests on 74 crystals, 83 quadrupole couplings of various elements lay typically 10% from the measured ones, and within 25% four times in five, though small ones can be far off."}, "notes": ["The gradients are for atoms at rest. Vzz is the tensor's principal value of largest size. A coupling is the size of eQVzz/h, for the isotope's tabulated quadrupole moment Q (Stone, IAEA, INDC(NDS)-0833, 2021). A site's number counts its element's sites in the structure's order.", "Spin–orbit coupling is left out, which can move the gradients at and beside Sn. In our tests it moved some heavy elements' by next to nothing, and Bi's in Bi₂Se₃ by over half."], "caution": "Some of these results are doubtful; see the notes after them.", "structure": {"cell": {"a": 3.626, "c": 22.366}, "sites": [["Zr", "3a", 0, 0, 0], ["Zr", "3a", 0, 0, 0.2013], ["Sn", "3a", 0, 0, 0.4326], ["P", "3a", 0, 0, 0.6009]], "relaxed_in": "r²SCAN", "starting_structure": "a calculated one from the Alexandria database"}, "values": {"sites": {"Zr1": {"Vzz_1e21_V_per_m2": 0.43, "asymmetry": 0.0, "Vzz_axis": "along c", "isotope": "91Zr", "quadrupole_coupling_size_MHz": 1.84, "highest_NQR_line_MHz": 0.551}, "Zr2": {"Vzz_1e21_V_per_m2": 0.81, "asymmetry": 0.0, "Vzz_axis": "along c", "isotope": "91Zr", "quadrupole_coupling_size_MHz": 3.44, "highest_NQR_line_MHz": 1.03}, "Sn": {"Vzz_1e21_V_per_m2": -25.1, "asymmetry": 0.0}, "P": {"Vzz_1e21_V_per_m2": 0.34, "asymmetry": 0.0}}}, "ground_state": {"method": "r²SCAN", "program": "dft", "energy_above_hull_meV_per_atom": 66, "magnetic_order": "none"}, "notes_on_the_results": {"notes": ["At Sn and P, a coarser mesh of k-points may change the gradient by up to a quarter, or by 0.04 × 10²¹ V/m² where it is small."]}, "run_times": {"this_property": ["r²SCAN single point with electric field gradients, 2 runs (4 atoms): 12 s (6,125 k-points) and 24 s (12,500 k-points) on 16 vCPUs (AMD EPYC)."]}}